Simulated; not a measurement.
{"formula": "Ag2Ga4Al3", "space_group": "C2/m", "property": "orbital make-up of the electronic states", "method": {"name": "r²SCAN, with Löwdin's projections of the states", "program": "our DFT code", "known_error": "In our tests on 61 crystals, our DFT code and VASP agreed within 0.05 eV on a centre and 1 point on a share nine times in ten, but another choice of orbitals often changes a share by 10 to 60% of itself, and typically moves a centre by 0.1 eV, or by 0.3 for an early metal's d and 0.7 for a metal's p."}, "notes": ["Our DFT code projects the states on free atoms' orbitals, made orthogonal by Löwdin's method, and our own script averages over energy, so counts and shares are approximate.", "A shell's centre is the mean energy of the middle 80% of its filled states, over all its element's atoms, and its marks are the means around their 10% and 90% points. Its count includes its share of the bonds, so a formally empty shell has one too.", "Energies are from the Fermi level, and states are counted down to −12 eV, or −17 for Ga 4s, Ga 4p and Al 3p. A shell may have gaps between its marks, so its centre is a mean and needn't be a level. Weight in a distant band can pull a mark far out, and the centre too.", "Densities of states are of both spins, and are converged to about 5%, except beside narrow peaks and in dips. Those at the Fermi level are averaged over about 0.1 eV, so beside a steep edge they take in its tail.", "The rest of the states lies in shells that aren't named, such as most elements' outer s, or in no orbital, as between the atoms. Most metals' empty p shells aren't projected on, so their neighbours' counts and shares take in part of that weight."], "caution": "The crystal's structure or ground state is in some doubt; see the notes after the results.", "structure": {"cell": {"a": 18.768, "b": 2.849, "c": 6.809, "beta": 118.08}, "sites": [["Ag", "4i", 0.3735, 0, 0.6863], ["Ga", "4i", 0.2035, 0, 0.692], ["Ga", "4i", 0.4633, 0, 0.2913], ["Al", "2a", 0, 0, 0], ["Al", "4i", 0.1635, 0, 0.0202]], "relaxed_in": "r²SCAN", "starting_structure": "a calculated one from the Alexandria database"}, "values": {"filled_shells": {"Ag 4d": {"electrons_per_atom": 9.7, "centre_eV": -5.6, "lower_mark_eV": -6.7, "upper_mark_eV": -4.3}, "Ga 4s": {"electrons_per_atom": 1.2, "centre_eV": -5.89, "lower_mark_eV": -9.7, "upper_mark_eV": -1.4}, "Ga 4p": {"electrons_per_atom": 2.0, "centre_eV": -3.69, "lower_mark_eV": -8.4, "upper_mark_eV": -0.7}, "Al 3p": {"electrons_per_atom": 2.1, "centre_eV": -4.43, "lower_mark_eV": -9.0, "upper_mark_eV": -0.8}}, "states_at_the_fermi_level_per_eV_per_atom": 0.3, "mean_states_per_eV_per_atom_in_ranges_from_the_fermi_level": {"−1.5 to 0 eV": 0.34, "−0.3 to 0 eV": 0.32, "0 to 0.3 eV": 0.27, "0 to 1.5 eV": 0.33}, "shares_at_the_fermi_level_percent": {"Ga 4p": 44, "Al 3p": 25, "Ga 4s": 12, "Ag 4d": 4, "the rest": 15}, "states_at_the_fermi_level_per_eV_per_atom_of_its_element": {"Ag 4d": 0.053, "Ga 4s": 0.083, "Ga 4p": 0.3, "Al 3p": 0.23}}, "ground_state": {"method": "r²SCAN", "program": "our DFT code", "energy_above_hull_meV_per_atom": 79, "magnetic_order": "none"}, "notes_on_the_results": {"notes": ["Within 1.5 eV of the Fermi level the density of states, per eV and atom and averaged over about 0.1 eV, is highest (0.38) at −1.20 eV. Within 1.5 eV of the Fermi level it is lowest (0.27) at +0.15 eV.", "The remaining notes are on the crystal's structure and ground state.", "The crystal's relaxation moved far from the starting structure."]}, "run_times": {"this_property": ["Our DFT code, r²SCAN single point with density of states (9 atoms, 1,014 k-points, 5,290-point k-mesh for the density of states): 99 s on 16 vCPUs (Intel Xeon)."]}}